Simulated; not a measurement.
{"formula": "Al2TiCl8", "space_group": "P2_1/c", "property": "band gap", "method": {"name": "HSE06, without phonons or spin–orbit coupling", "program": "dft", "known_error": "In our tests on 44 magnetic insulators of 3d metals, HSE06 missed the measured gap, mostly an edge of absorption, by 0.7 eV on average, and was usually too wide."}, "notes": ["Whether the gap is direct is judged in the zone of the magnetic cell, which is twice as large as the crystal's primitive cell and folds its bands.", "Excitations within a partly filled d shell can absorb light far below this gap.", "The remaining notes are on the crystal's structure and ground state.", "r²SCAN+U+rVV10 can choose the wrong magnetic order, or give one to a crystal that really has none."], "structure": {"cell": {"a": 5.976, "b": 7.565, "c": 12.585, "beta": 93.39}, "sites": [["Al", "4e", 0.3885, 0.2416, 0.4094], ["Ti", "2a", 0, 0, 0], ["Cl", "4e", 0.2433, 0.0193, 0.839], ["Cl", "4e", 0.2682, 0.2421, 0.0691], ["Cl", "4e", 0.2479, 0.7492, 0.5861], ["Cl", "4e", 0.2735, 0.0113, 0.3315]], "relaxed_in": "r²SCAN+U+rVV10 (U = 1.4 eV on Ti)", "starting_structure": "a calculated one from the Materials Project"}, "values": {"band_gap_eV": 3.17, "gap_type": "direct", "least_direct_gap_eV": 3.17, "sizes_of_the_largest_moments_within_atomic_spheres_μB": {"Ti": 1.56}}, "ground_state": {"method": "r²SCAN+U+rVV10", "program": "dft", "energy_above_hull_meV_per_atom": 21, "band_gap_eV": 2.48, "magnetic_order": "antiferromagnetic"}, "run_times": {"this_property": ["HSE06 single point with band energies (44 atoms, 4 k-points, bands at 3 k-points, spin-polarised): 56 s on 32 vCPUs (AMD EPYC)."]}}